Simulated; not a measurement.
{"formula": "KBa4Sb3O", "space_group": "I4/mcm", "property": "electric field gradients and quadrupole couplings", "method": {"name": "r²SCAN+rVV10", "program": "dft", "known_error": "In our tests on 74 crystals, 83 quadrupole couplings of various elements lay typically 10% from the measured ones, and within 25% four times in five, though small ones can be far off."}, "notes": ["The gradients are for atoms at rest. Vzz is the tensor's principal value of largest size. A coupling is the size of eQVzz/h, for the isotope's tabulated quadrupole moment Q (Stone, IAEA, INDC(NDS)-0833, 2021). A site's number counts its element's sites in the structure's order.", "Spin–orbit coupling is left out, which can move the gradients at and beside Sb. In our tests it moved some heavy elements' by next to nothing, and Bi's in Bi₂Se₃ by over half.", "The remaining notes are on the crystal's structure and ground state.", "The gap in r²SCAN+rVV10 is typically 20 to 30% too narrow, by our tests."], "caution": "Some of these results are doubtful; see the notes after them.", "structure": {"cell": {"a": 8.839, "c": 16.552}, "sites": [["K", "4c", 0, 0, 0], ["Ba", "16l", 0.159, 0.659, 0.1546], ["Sb", "4a", 0, 0, 0.25], ["Sb", "8h", 0.3843, 0.8843, 0], ["O", "4b", 0, 0.5, 0.25]], "relaxed_in": "r²SCAN+rVV10", "starting_structure": "a calculated one from the Materials Project"}, "values": {"sites": {"K": {"Vzz_1e21_V_per_m2": 2.15, "asymmetry": 0.0, "isotope": "39K", "quadrupole_coupling_size_MHz": 3.13, "highest_NQR_line_MHz": 1.56}, "Ba": {"Vzz_1e21_V_per_m2": -7.97, "asymmetry": 0.99, "isotope": "137Ba", "quadrupole_coupling_size_MHz": 45.5, "highest_NQR_line_MHz": 26.2}, "Sb1": {"Vzz_1e21_V_per_m2": 4.12, "asymmetry": 0.0, "Vzz_axis": "along c", "isotope": "121Sb", "quadrupole_coupling_size_MHz": 54.1, "highest_NQR_line_MHz": 16.2}, "Sb2": {"Vzz_1e21_V_per_m2": 46.9, "asymmetry": 0.05, "Vzz_axis": "at right angles to c (towards a neighbouring Sb)", "isotope": "121Sb", "quadrupole_coupling_size_MHz": 616, "highest_NQR_line_MHz": 185}, "O": {"Vzz_1e21_V_per_m2": -0.29, "asymmetry": 0.0, "isotope": "17O", "quadrupole_coupling_size_MHz": 0.177, "highest_NQR_line_MHz": 0.053}}}, "ground_state": {"method": "r²SCAN+rVV10", "program": "dft", "energy_above_hull_meV_per_atom": 0, "magnetic_order": "none"}, "notes_on_the_results": {"notes": ["By Löwdin's projections, Sb1's p orbital along the axis of Vzz holds 1.39 electrons, and the two across it 1.35 each on average; Sb2's p orbital along the axis of Vzz holds 0.94 electrons, and the two across it 1.47 each on average. These counts move charge from anions to cations, so they compare only between sites with like neighbours, and to about 0.03 electron. In our tests such counts followed large changes of a gradient, but not always those of about 10%.", "Where the asymmetry is near 1, Vzz's sign and axis say little."]}, "run_times": {"this_property": ["r²SCAN+rVV10 single point with electric field gradients (18 atoms, 75 k-points): 36 s on 4 vCPUs (AMD EPYC).", "r²SCAN+rVV10 single point (18 atoms, 75 k-points): 53 s on 4 vCPUs (AMD EPYC).", "Together these used 5.9 vCPU-minutes."]}}